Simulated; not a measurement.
{"formula": "Sr3Y2BiCu3FeO12", "space_group": "Amm2", "property": "Bader charges", "method": {"name": "r²SCAN+U (U = 3 eV on Cu and 2.5 eV on Fe), with Bader's analysis of the density", "program": "our DFT code", "known_error": "In our tests on over 100 crystals, our DFT code's and VASP's mean charges of an element differed by 0.01 e in the median, and by about 0.3 e at most, in perchlorates, where our DFT code's match a calculation with all the electrons."}, "notes": ["Sites are numbered by element in the order of the structure's list, and are given only where an element's atoms differ by 0.05 e or more.", "A Bader charge is not an oxidation state: in a salt it's usually smaller, and in an alloy it also counts how the atoms share the space.", "Our own script averages the atoms' charges, and gives any maximum of the density on a bond between two like atoms of a non-metal or metalloid to those atoms.", "The values leave out spin–orbit coupling.", "The remaining notes are on the crystal's structure and ground state.", "In our tests on ten oxides and oxychlorides of divalent Cu, the gap in r²SCAN with a U missed measured ones by 0.4 eV on average, and was from 1.0 too narrow to 0.4 too wide.", "r²SCAN+U can choose the wrong magnetic order, or give one to a crystal that really has none.", "Where Cu is beyond divalent, the gap and the moments can be false: r²SCAN with a U gave both to LaCuO₃, whose films are paramagnetic metals (Wang et al., arXiv:2504.07369, 2025)."], "caution": "The crystal's structure or ground state is in some doubt; see the notes after the results.", "structure": {"cell": {"a": 5.383, "b": 5.383, "c": 19.799}, "sites": [["Sr", "2a", 0, 0, 0], ["Sr", "2a", 0, 0, 0.3562], ["Sr", "2b", 0.5, 0, 0.5007], ["Y", "2a", 0, 0, 0.1804], ["Y", "2b", 0.5, 0, 0.6834], ["Bi", "2b", 0.5, 0, 0.8688], ["Cu", "2a", 0, 0, 0.7655], ["Cu", "2b", 0.5, 0, 0.0968], ["Cu", "2b", 0.5, 0, 0.2653], ["Fe", "2a", 0, 0, 0.5824], ["O", "2a", 0, 0, 0.487], ["O", "2a", 0, 0, 0.8782], ["O", "2b", 0.5, 0, 0.3783], ["O", "2b", 0.5, 0, 0.9744], ["O", "8f", 0.2478, 0.2479, 0.2494], ["O", "8f", 0.2484, 0.248, 0.6045]], "relaxed_in": "r²SCAN+U (U = 3 eV on Cu and 2.5 eV on Fe)", "starting_structure": "a calculated one from the Materials Project"}, "values": {"mean_charges_e": {"Sr": 1.6, "Y": 2.24, "Bi": 1.75, "Cu": 1.11, "Fe": 1.77, "O": -1.34}, "charges_of_unlike_sites_e": {"O1": -1.4, "O2": -1.37, "O3": -1.37, "O4": -1.35, "O5": -1.31, "O6": -1.35}, "mean_basin_volumes_Å3": {"Sr": 16.4, "Y": 11.8, "Bi": 20.1, "Cu": 9.5, "Fe": 8.1, "O": 13.1}}, "ground_state": {"method": "r²SCAN+U", "program": "our DFT code", "energy_above_hull_meV_per_atom": 44, "magnetic_order": "ferrimagnetic", "kind_of_order_is_decided_in_this_method": false}, "notes_on_the_results": {"notes": ["The remaining notes are on the crystal's structure and ground state.", "The magnetic order is undecided, since the lowest states are too close to rank with confidence."]}, "run_times": {"this_property": ["Our DFT code, r²SCAN+U single point with Bader charges (22 atoms, 200 k-points, spin-polarised): 92 s on 16 vCPUs (AMD EPYC)."]}}